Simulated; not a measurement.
{"formula": "Mg6PtGa2", "space_group": "P-62m", "property": "electric field gradients and quadrupole couplings", "method": {"name": "r²SCAN", "program": "dft", "known_error": "These runs use's own PAW data, which differ from the ground state's."}, "notes": ["The gradients are for atoms at rest. Vzz is the tensor's principal value of largest size. A coupling is the size of eQVzz/h, for the isotope's tabulated quadrupole moment Q (Stone, IAEA, INDC(NDS)-0833, 2021). A site's number counts its element's sites in the structure's order.", "Spin–orbit coupling is left out, which can move the gradients at and beside Pt. In our tests it moved some heavy elements' by next to nothing, and Bi's in Bi₂Se₃ by over half.", "We haven't compared a gradient at Pt with measurement, so the known error doesn't cover it."], "caution": "Some of these results are doubtful; see the notes after them.", "values": {"sites": {"Mg1": {"Vzz_1e21_V_per_m2": -0.54, "asymmetry": 0.57, "isotope": "25Mg", "quadrupole_coupling_size_MHz": 2.59, "highest_NQR_line_MHz": 0.737}, "Mg2": {"Vzz_1e21_V_per_m2": 0.91, "asymmetry": 0.71, "isotope": "25Mg", "quadrupole_coupling_size_MHz": 4.39, "highest_NQR_line_MHz": 1.22}, "Pt": {"Vzz_1e21_V_per_m2": 8.86, "asymmetry": 0.0, "Vzz_axis": "along c"}, "Ga": {"Vzz_1e21_V_per_m2": 8.19, "asymmetry": 0.0, "isotope": "69Ga", "quadrupole_coupling_size_MHz": 33.9, "highest_NQR_line_MHz": 16.9}}}, "structure": {"cell": {"a": 7.747, "c": 3.303}, "sites": [["Mg", "3f", 0.3755, 0, 0], ["Mg", "3g", 0.7319, 0, 0.5], ["Pt", "1a", 0, 0, 0], ["Ga", "2d", "1/3", "2/3", 0.5]], "relaxed_in": "r²SCAN", "starting_structure": "a calculated one from the Alexandria database"}, "ground_state": {"method": "r²SCAN", "program": "dft", "energy_above_hull_meV_per_atom": 19, "magnetic_order": "none"}, "notes_on_the_results": {"notes": ["At Pt, a coarser mesh of k-points changes the gradient by 6%.", "By Löwdin's projections in the DFT code, Pt's d orbitals hold 9.51 electrons, and dxy + dx²−y² − (dxz + dyz)/2 − dz² is −0.01, with z along the axis of Vzz. These counts move charge from anions to cations, so they compare only between sites with like neighbours, and to about 0.03 electron. A positive imbalance makes Vzz more positive, but uneven p orbitals, which aren't counted, often outweigh it.", "The gradient at Pt is what is left of large parts that cancel.", "At Mg1, Mg2 and Ga, a coarser mesh of k-points may change the gradient by up to a quarter, or by 0.04 × 10²¹ V/m² where it is small."]}, "run_times": {"this_property": ["r²SCAN single point with electric field gradients (9 atoms, 3,025 k-points): 84 s on 4 vCPUs (Intel Xeon).", "r²SCAN single point with electric field gradients on a coarser k-mesh as a check (9 atoms, 1,539 k-points): 80 s on 4 vCPUs (Intel Xeon).", "r²SCAN single point (9 atoms, 735 k-points): 34 s on 4 vCPUs (AMD EPYC).", "Together these used 13 vCPU-minutes."]}}